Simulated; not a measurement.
{"formula": "Cs2LiVO4", "space_group": "Cmc2_1", "property": "band gap under pressure", "method": {"name": "r²SCAN, from cells of slightly less and more volume with the shape and atoms relaxed, at 0 K", "program": "dft", "known_error": "In our tests of r²SCAN on nine mostly stiff crystals without moments, the gap's dE/d ln V was on average 1.0 eV from the measured one and its dE/dP 7 meV per GPa, though a soft crystal's error per GPa can be many times that."}, "notes": ["The remaining notes are on the crystal's structure and ground state.", "In a chromate or an alkali metal's vanadate, the gap in r²SCAN can be too wide, as four were by 15 to 23% in our tests."], "caution": "Some of these results are doubtful; see the notes after them.", "structure": {"cell": {"a": 6.029, "b": 12.244, "c": 8.2}, "sites": [["Cs", "4a", 0, 0.0704, 0], ["Cs", "4a", 0, 0.3935, 0.1363], ["Li", "4a", 0, 0.2044, 0.4144], ["V", "4a", 0, 0.2999, 0.6961], ["O", "4a", 0, 0.1629, 0.6508], ["O", "4a", 0, 0.3612, 0.5084], ["O", "8b", 0.2344, 0.3356, 0.8021]], "relaxed_in": "r²SCAN", "starting_structure": "a measured one from the Crystallography Open Database"}, "values": {"gap_slope_with_pressure_meV_per_GPa": 13.8, "gap_slope_with_log_volume_eV": -0.44, "least_direct_gap_slope_with_log_volume_eV": -0.53, "hydrostatic_bulk_modulus_GPa": 31.9}, "ground_state": {"method": "r²SCAN", "program": "dft", "energy_above_hull_meV_per_atom": 0, "band_gap_eV": 4.41, "magnetic_order": "none"}, "notes_on_the_results": {"notes": ["With 2% less and more volume (steps of 0.02 in ln V), and the shape and atoms relaxed, the pressure changes by +0.68 and −0.59 GPa, which is a bulk modulus of 31.9 GPa. Each 1% of volume changes a by 0.21%, b by 0.50% and c by 0.29%.", "The r²SCAN gap changes by +9 meV when squeezed and by −8 meV when stretched, so dE/d ln V is −0.44 eV and dE/dP is 13.8 meV per GPa.", "The least direct gap changes by +11 meV when squeezed and by −10 meV when stretched, so its dE/d ln V is −0.53 eV and its dE/dP is 16.6 meV per GPa.", "A slope of under 1 eV in the volume is within the method's error, so even its sign is unsure."]}, "run_times": {"this_property": ["r²SCAN relaxation in a fixed cell, 6 runs (16 atoms, 144 k-points): from 16 s (2 steps) to 45 s (6 steps) on 16 vCPUs (AMD EPYC), summing to 2.6 min.", "r²SCAN single point with band energies, 3 runs (16 atoms, 45 k-points, bands at 42 k-points): 9 to 11 s each on 16 vCPUs (AMD EPYC), summing to 30 s.", "Together these used 49 vCPU-minutes."]}}